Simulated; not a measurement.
{"formula": "Sc5GeTe4", "space_group": "I4/m", "property": "shifts of the vibrations at Γ with pressure", "method": {"name": "harmonic modes at Γ, from force constants by perturbation theory in r²SCAN, in cells with 2% less and more volume, with the shape and atoms relaxed", "program": "The DFT code, with our own scripts for the modes and their slopes", "known_error": "In our only test on a metal, Sb, the slope was nearly twice the measured one, while in 14 insulators without moments, half of 62 measured slopes, all under 10 cm⁻¹ per GPa, were met within 0.4."}, "notes": ["A Grüneisen parameter is −d ln ν/d ln V, and a slope is that times the frequency over the bulk modulus, both at zero pressure and 0 K.", "In our tests, two codes' Grüneisen parameters differed by up to 0.15 for lines above 170 cm⁻¹, and mostly by up to 0.4 for those from 90 to 150, and none under 90 was compared. For a line near 90 cm⁻¹ that pressure softens fast, they were −5.9 and −4.4.", "In our tests on 20 non-magnetic metals in r²SCAN, 1.5 times the k-points along each axis changed the highest line's Grüneisen parameter by 3% or less in 18, and by 10 and 14% in the other two.", "The k-points can move a metal's low modes far: in our tests a denser mesh raised one by half in one metal, and made a large imaginary one real in another.", "The values leave out spin–orbit coupling."], "caution": "Some of these results are doubtful; see the notes after them.", "structure": {"cell": {"a": 9.238, "c": 5.797}, "sites": [["Sc", "2a", 0, 0, 0], ["Sc", "8h", 0.2298, 0.4061, 0], ["Ge", "2b", 0, 0, 0.5], ["Te", "8h", 0.0932, 0.695, 0]], "relaxed_in": "r²SCAN", "starting_structure": "a calculated one from the Alexandria database"}, "values": {"highest_mode_slope_cm-1_per_GPa": 3.5, "highest_mode_gruneisen_parameter": 0.88, "least_gruneisen_parameter_of_modes_from_50_cm-1": -0.4, "modes": [{"frequency_cm-1": 67, "symmetry": "Eg", "allowed_in": "Raman", "gruneisen_parameter": -0.4, "slope_cm-1_per_GPa": -0.4, "kinetic_energy_and_motion": "Te 72%, Sc 28%"}, {"frequency_cm-1": 76, "symmetry": "Bu", "allowed_in": "neither Raman nor infrared", "gruneisen_parameter": -0.1, "slope_cm-1_per_GPa": -0.2, "kinetic_energy_and_motion": "Te 72%, Sc 28%"}, {"frequency_cm-1": 82, "symmetry": "Bg", "allowed_in": "Raman", "gruneisen_parameter": 0.3, "slope_cm-1_per_GPa": 0.4, "kinetic_energy_and_motion": "Te 75%, Sc 25%"}, {"frequency_cm-1": 87, "symmetry": "Au", "allowed_in": "infrared", "gruneisen_parameter": 0.1, "slope_cm-1_per_GPa": 0.2, "kinetic_energy_and_motion": "Sc 47%, Ge 42%"}, {"frequency_cm-1": 88, "symmetry": "Ag", "allowed_in": "Raman", "gruneisen_parameter": 1.1, "slope_cm-1_per_GPa": 1.6, "kinetic_energy_and_motion": "Te 77%, Sc 23%"}, {"frequency_cm-1": 90, "symmetry": "Eu", "allowed_in": "infrared", "gruneisen_parameter": 0.8, "slope_cm-1_per_GPa": 1.2, "kinetic_energy_and_motion": "Te 52%, Sc 33%, Ge 16%"}, {"frequency_cm-1": 112, "symmetry": "Bg", "allowed_in": "Raman", "gruneisen_parameter": 1.6, "slope_cm-1_per_GPa": 2.8, "kinetic_energy_and_motion": "Te 95%"}, {"frequency_cm-1": 113, "symmetry": "Eu", "allowed_in": "infrared", "gruneisen_parameter": 2.5, "slope_cm-1_per_GPa": 4.3, "kinetic_energy_and_motion": "Te 52%, Sc 30%, Ge 18%"}, {"frequency_cm-1": 116, "symmetry": "Ag", "allowed_in": "Raman", "gruneisen_parameter": 1.9, "slope_cm-1_per_GPa": 3.5, "kinetic_energy_and_motion": "Te 94%"}, {"frequency_cm-1": 173, "symmetry": "Eu", "allowed_in": "infrared", "gruneisen_parameter": 1.97, "slope_cm-1_per_GPa": 5.3, "kinetic_energy_and_motion": "Sc 89%"}, {"frequency_cm-1": 173, "symmetry": "Ag", "allowed_in": "Raman", "gruneisen_parameter": 1.76, "slope_cm-1_per_GPa": 4.7, "kinetic_energy_and_motion": "Sc 76%, Te 24%"}, {"frequency_cm-1": 177, "symmetry": "Au", "allowed_in": "infrared", "gruneisen_parameter": 1.79, "slope_cm-1_per_GPa": 4.9, "kinetic_energy_and_motion": "Sc 51%, Ge 47%; stretches Sc–Ge"}, {"frequency_cm-1": 182, "symmetry": "Bg", "allowed_in": "Raman", "gruneisen_parameter": 2.28, "slope_cm-1_per_GPa": 6.4, "kinetic_energy_and_motion": "Sc 83%, Te 17%"}, {"frequency_cm-1": 191, "symmetry": "Bg", "allowed_in": "Raman", "gruneisen_parameter": 1.57, "slope_cm-1_per_GPa": 4.7, "kinetic_energy_and_motion": "Sc 87%"}, {"frequency_cm-1": 193, "symmetry": "Ag", "allowed_in": "Raman", "gruneisen_parameter": 1.51, "slope_cm-1_per_GPa": 4.5, "kinetic_energy_and_motion": "Sc 95%; stretches Sc–Ge"}, {"frequency_cm-1": 199, "symmetry": "Eu", "allowed_in": "infrared", "gruneisen_parameter": 2.23, "slope_cm-1_per_GPa": 6.9, "kinetic_energy_and_motion": "Sc 76%, Te 24%"}, {"frequency_cm-1": 214, "symmetry": "Eg", "allowed_in": "Raman", "gruneisen_parameter": 1.99, "slope_cm-1_per_GPa": 6.6, "kinetic_energy_and_motion": "Sc 72%, Te 28%"}, {"frequency_cm-1": 216, "symmetry": "Bu", "allowed_in": "neither Raman nor infrared", "gruneisen_parameter": 1.87, "slope_cm-1_per_GPa": 6.3, "kinetic_energy_and_motion": "Sc 72%, Te 28%"}, {"frequency_cm-1": 219, "symmetry": "Au", "allowed_in": "infrared", "gruneisen_parameter": 1.75, "slope_cm-1_per_GPa": 5.9, "kinetic_energy_and_motion": "Sc 74%, Te 24%"}, {"frequency_cm-1": 255, "symmetry": "Eu", "allowed_in": "infrared", "gruneisen_parameter": 0.88, "slope_cm-1_per_GPa": 3.5, "kinetic_energy_and_motion": "Ge 56%, Sc 44%; stretches Sc–Ge"}], "bulk_modulus_GPa": 65, "percent_change_of_axes_for_1_percent_of_volume": {"a": 0.36, "c": 0.28}}, "ground_state": {"method": "r²SCAN", "program": "dft", "energy_above_hull_meV_per_atom": 26, "magnetic_order": "none"}, "notes_on_the_results": {"notes": ["If it's really a metal, free electrons largely hide the infrared lines.", "A separate calculation of its harmonic spectrum, by frozen waves, found no imaginary mode at its own wavevectors."]}, "run_times": {"this_property": ["r²SCAN relaxation in a fixed cell, 5 runs (10 atoms, 360 k-points): from 9 s (3 steps) to 35 s (4 steps) on 16 vCPUs, summing to 1.7 min.", "r²SCAN DFPT Γ-point phonons with their ground state, 3 runs (10 atoms, 360 k-points): 15 to 18 min each on 16 vCPUs (AMD EPYC), summing to 48 min.", "Together these used 13 vCPU-hours."]}}